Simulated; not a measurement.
{"formula": "Ta3Rh4Cu", "space_group": "Pmma", "property": "optical response and colour of a metal", "method": {"name": "r²SCAN", "program": "dft", "known_error": "In our tests on 21 metals, its reflectance near 633 nm missed the measured one by 4 percentage points in the median, but by 19 to 28 in copper, TiN and AuAl₂, and in an earlier test by 38 in VN."}, "notes": ["The spectrum is that of independent particles, without local fields or spin–orbit coupling. The free electrons' damping isn't calculated, but taken as 0.1 eV. The transitions between bands are smeared by 0.1 eV, and their lifetimes, which would smooth peaks and dips, are left out.", "A reflectance is a flat surface's at normal incidence, and the colour is that of its mirror reflection in daylight. They and ε are means over polarisations. The film is free-standing and has that mean ε, and the sunlight is AM1.5G. The sphere is far smaller than the wavelength, and a value for a range is a mean over photon energy.", "The lowest plasmon is taken as the first energy at which ε₁ rises through zero with an ε₂ under 2, or under 5 if that zero is sharp. The strongest peak of energy loss can lie far higher. Over 8 eV ε₁ often grazes zero, so the plasmon can be many eV wide, and another zero could have counted. Its energy hasn't been tested against measurement."], "structure": {"cell": {"a": 8.976, "b": 5.653, "c": 4.704}, "sites": [["Ta", "2a", 0, 0, 0], ["Ta", "2e", 0.25, 0, 0.4], ["Ta", "2f", 0.25, 0.5, 0.3493], ["Rh", "4h", 0, 0.2543, 0.5], ["Rh", "4k", 0.25, 0.2566, 0.8744], ["Cu", "2b", 0, 0.5, 0]], "relaxed_in": "r²SCAN", "starting_structure": "a calculated one from the Alexandria database"}, "values": {"unscreened_plasma_energy_of_free_electrons_eV": 3.28, "least_unscreened_plasma_energy_over_polarisations_eV": 3.15, "polarisation_of_plasmon_and_onset": "none, as they are those of the mean ε", "lowest_plasmon_eV": 23.31, "interband_onset_eV": null, "reflectance_percent": {"450 nm": 55, "550 nm": 58, "633 nm": 58, "650 nm": 58}, "permittivity_at_633_nm": {"ε1": 2.8, "ε2": 28}, "interband_ε2": {"0.5 eV": 103, "0.75 eV": 78, "1 eV": 48, "1.25 eV": 39, "1.5 eV": 34, "2 eV": 28, "3 eV": 20, "5 eV": 13}, "colour_CIELAB": {"L*": 81, "a*": 0, "b*": 3, "C*": 3}, "sunlight_absorbed_by_an_opaque_piece_percent": 38, "daylight_through_a_10_nm_film_percent": 16, "width_of_hyperbolic_range_eV": 0.0, "absorption_of_a_small_sphere_in_water_um2_per_um3": {"400 to 700 nm": 11, "700 to 1350 nm": 4.0}, "mean_interband_ε2_from_800_to_2500_nm": 57}, "ground_state": {"method": "r²SCAN", "program": "dft", "energy_above_hull_meV_per_atom": 51, "magnetic_order": "none"}, "notes_on_the_results": {"notes": ["The free electrons' plasma energy is 3.28 eV (3.3 along a, 3.2 along b and 3.4 along c). The mean ε₁ first rises through zero at 1.68 eV, but with an ε₂ of 29 that is too damped to count as a plasmon. The lowest zero that is sharp, or has little loss, is the plasmon at 23.31 eV.", "The mean ε₂ of the transitions between bands is already over 1 at 0.3 eV, the lowest energy that is looked at, so no onset is given. A clear window, in which it stays under 1 just above the plasmon, is looked for only where the plasmon lies under 5 eV.", "At 633 nm, by axis, ε is 2.0 + 26i along a, −6.3 + 30i along b and 13 + 28i along c. Depending on the polarisation, it reflects 57% along a, 64% along b and 54% along c, a contrast of 10 points.", "The absorption of a small sphere of it in water has no strong, clear peak between 0.5 and 5 eV, but rises to 41 μm² per μm³ by 5 eV. The sphere's plasmon needs ε₁ near −3.5 and a small ε₂.", "From 1.25 eV to 3.65 eV, ε₁ is negative for one polarisation and positive for another, and that is the widest of several such stretches. But to count as hyperbolic it has to be larger in size than ε₂ in both, and no such range is 0.05 eV wide. Within that stretch it comes nearest at 2.08 eV, where ε is 1.5 + 27i along a, −6.2 + 26i along b and 11 + 30i along c."]}, "run_times": {"this_property": ["r²SCAN single point with independent-particle optics (16 atoms, 252 k-points, 126-point k-mesh for the optics, 271 bands, k·p interpolation between the k-points): 6.7 min on 4 vCPUs (Intel Xeon)."]}}